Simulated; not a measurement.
{"formula": "Mn3PdPt4", "space_group": "Cmmm", "property": "Bader charges", "method": {"name": "r²SCAN, with Bader's analysis of the density", "program": "our DFT code", "known_error": "In our tests on over 100 crystals, our DFT code's and VASP's mean charges of an element differed by 0.01 e in the median, and by about 0.3 e at most, in perchlorates, where our DFT code's match a calculation with all the electrons."}, "notes": ["A Bader charge is not an oxidation state: in a salt it's usually smaller, and in an alloy it also counts how the atoms share the space.", "Our own script averages the atoms' charges, and gives any maximum of the density on a bond between two like atoms of a non-metal or metalloid to those atoms.", "Electrons between the atoms, as in an electride, count as an atom's unless the density has a maximum there.", "The values leave out spin–orbit coupling.", "The remaining notes are on the crystal's structure and ground state.", "r²SCAN can give a metal moments that are too large, or that the real one lacks, and can choose the wrong order.", "r²SCAN's large moments on Mn made several metals' volumes over 5% too large in our tests."], "values": {"mean_charges_e": {"Mn": 1.01, "Pd": -0.16, "Pt": -0.71}, "mean_basin_volumes_Å3": {"Mn": 10.1, "Pd": 14.8, "Pt": 18.3}}, "structure": {"cell": {"a": 7.631, "b": 7.876, "c": 3.941}, "sites": [["Mn", "2a", 0, 0, 0], ["Mn", "4j", 0, 0.261, 0.5], ["Pd", "2b", 0.5, 0, 0], ["Pt", "4e", 0.25, 0.25, 0], ["Pt", "4h", 0.2371, 0, 0.5]], "relaxed_in": "r²SCAN", "starting_structure": "a calculated one from the Open Quantum Materials Database"}, "ground_state": {"method": "r²SCAN", "program": "our DFT code", "energy_above_hull_meV_per_atom": 0, "magnetic_order": "ferrimagnetic"}, "run_times": {"this_property": ["Our DFT code, r²SCAN single point with Bader charges (8 atoms, 800 k-points, spin-polarised): 41 s on 16 vCPUs (AMD EPYC)."]}}